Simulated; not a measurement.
{"formula": "ScPSe3S", "space_group": "P-1", "property": "point defect", "of": {"defect": "Mg on Sc's site"}, "method": {"name": "DD-RSH-CAM supercell at one k-point, with the atoms held where r²SCAN+rVV10 left them after a search in PBEsol, and corrected for its size", "program": "VASP 6.6.1, with our DFT code for the band gap and the permittivities, and pydefect 0.10.1 for the correction", "known_error": "Four deep acceptors' levels were 0.4 to 1.2 eV deeper than measured."}, "notes": ["Charges from +1 to −1 were calculated, in a supercell of 48 atoms whose images lie 10.5 Å apart. There, at one mean-value k-point, away from Γ, VASP relaxed ten defect structures with PBEsol, and then, with r²SCAN+rVV10, the best at each charge that the defect held. A relaxation stops, often at its first step in the second functional, once it is predicted to gain under 4 meV more in the first or 8 meV in the second, and that gain is counted. One that runs out of steps may have up to 50 meV left. The size correction (after Kumagai and Oba) uses a static permittivity of 5.7 to 13.4 by axis.", "Only the nearest neighbours are listed, so longer bonds may be left out.", "The remaining notes are on the crystal's structure and ground state.", "The gap in r²SCAN+rVV10 is typically 20 to 30% too narrow, by our tests."], "values": {"host_band_gap_eV": 2.35, "stable_charges": [0, -1], "further_charges_may_be_stable": true, "transition_levels": [{"charges": "0/-1", "above_valence_band_eV": 0.74, "below_conduction_band_eV": 1.61}]}, "structure": {"cell": {"a": 6.499, "b": 6.728, "c": 6.955, "alpha": 84.63, "beta": 89.45, "gamma": 78.54}, "sites": [["Sc", "2i", 0.2114, 0.1869, 0.0653], ["P", "2i", 0.3133, 0.7764, 0.8094], ["Se", "2i", 0.0642, 0.0531, 0.7401], ["Se", "2i", 0.119, 0.5439, 0.787], ["Se", "2i", 0.4127, 0.2636, 0.374], ["S", "2i", 0.4138, 0.7886, 0.0874]], "relaxed_in": "r²SCAN+rVV10", "starting_structure": "a calculated one from the Open Quantum Materials Database"}, "ground_state": {"method": "r²SCAN+rVV10", "program": "our DFT code", "energy_above_hull_meV_per_atom": 5, "magnetic_order": "none"}, "notes_on_the_results": {"notes": ["VASP then ran DD-RSH-CAM on three of the defect's structures and on the perfect cell, with the atoms held. Those are the states that were stable in r²SCAN or might become so, and the hybrid hasn't tested any other charge. The valence-band top is the perfect cell's highest level, moved by r²SCAN's step from its k-point to the true top, and the gap of 2.3 eV is DD-RSH-CAM's by our DFT code. DD-RSH-CAM's share of exact exchange falls from 100% at short range to 15% at long range, which is the inverse of the crystal's electronic permittivity, and is half way between at 0.4 Å.", "As the Fermi level rises through the gap, the defect's charge goes from 0 to −1. (0/−1) lies 0.74 eV above the valence-band top and 1.61 eV below the conduction-band bottom. No positive state was found to be stable in the gap (but no starting structure put a second hole into the first one's distortion).", "Counting from the valence-band top, the study from r²SCAN+rVV10's energies, in HSE06's gap of 2.0 eV, has (0/−1) at 0.73 eV. That puts (0/−1) 1.28 eV below HSE06's conduction-band bottom. That study's energy at a charge of 0 isn't plain r²SCAN's, whose self-interaction tends to spread a carrier. The trapped hole's energy is taken from its orbital, as calculated in the same structure without that carrier.", "At a charge of −1, it has 5 Se at 2.63 to 3.11 Å and 2 S at 2.72 Å, where Sc had 5 Se at 2.67 to 2.91 Å and 2 S at 2.68 to 2.73 Å. At a charge of 0, with one unpaired electron and 81% of the atoms' spin on two Se, it has 2 S at 2.64 to 2.70 Å and 4 Se at 2.69 to 2.81 Å, where Sc had 5 Se at 2.67 to 2.91 Å and 2 S at 2.68 to 2.73 Å (of which 1 Se is now 3.46 Å away), and lies 0.4 Å off the site.", "With self-interaction taken out, the study in r²SCAN traps a hole 0.73 eV from the valence-band top, at a charge of 0. Methods can differ by half an eV or more on such a carrier, even on one structure."]}, "run_times": {"this_property": ["Our DFT code, r²SCAN DFPT permittivity and Born charges with their ground state (12 atoms, 60 k-points, further k-points of its own for the field's response): 49 s on 16 vCPUs (AMD EPYC).", "Our DFT code, RPA@r²SCAN dielectric matrix at one q-point with its ground state (12 atoms, 2 k-points, 1,238 empty bands, 150 eV screening cutoff): 60 s on 16 vCPUs (Intel Xeon).", "Our DFT code, DD-RSH-CAM single point (12 atoms, 60 k-points): 2.7 min on 32 vCPUs (Intel Xeon).", "Our DFT code, DD-RSH-CAM's screened stand-in single point with band energies (12 atoms, 60 k-points, bands at 2 k-points): 2.9 min on 32 vCPUs (Intel Xeon).", "Our DFT code, r²SCAN single point (12 atoms, 36 k-points): 13 s on 4 vCPUs (AMD EPYC).", "Our DFT code, r²SCAN single point (12 atoms, 144 k-points): 13 s on 16 vCPUs (AMD EPYC).", "Our DFT code, r²SCAN single point with band energies (12 atoms, 36 k-points, bands at 101 k-points): 11 s on 16 vCPUs (AMD EPYC).", "Our DFT code, r²SCAN single point with band energies (12 atoms, 36 k-points, bands at 22 k-points): 18 s on 4 vCPUs (AMD EPYC).", "Our DFT code, HSE06 single point with band energies (12 atoms, 60 k-points, bands at 2 k-points): 2.8 min on 32 vCPUs (Intel Xeon).", "Our DFT code, r²SCAN single point with band energies (12 atoms, 72 k-points, bands at 4 k-points): 15 s on 4 vCPUs (AMD EPYC).", "Our DFT code, r²SCAN DFPT Γ-point phonons, permittivity and Born charges with their ground state (12 atoms, 60 k-points, further k-points of its own for the field's response): 69 s on 16 vCPUs (AMD EPYC).", "pydefect, finite-size charge corrections, 19 runs: 2 to 3 s each on 4 vCPUs, summing to 42 s.", "Its runs, timed or not, include those on the perfect crystal, and the semilocal search for the defect's structures."]}}